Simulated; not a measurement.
{"material": "amorphous La₂Si₂O₇ on monolayer WSe₂", "family": "amorphous insulators on monolayer channels", "design": {"channel": "WSe2", "host": "Si", "guest": "La", "share": 0.5, "nitrogen": 0}, "what": "one periodic stack of amorphous La₂Si₂O₇ and monolayer WSe₂, with two interfaces", "formula": "La22W12H8O81Se24Si22", "method": "A stack is periodic, with one perfect trigonal prismatic sheet of 12 formula units between the two faces of a film of the insulator. The film was melted and quenched alone by the learned potential PET-MAD, with every mass set to 25 u, and four hydrogens on each face, which extra anions balance (two H₂O in an oxide). Restraints kept it within 21 Å, the anions apart, and each hydrogen on an anion near its face. That potential, with D3's dispersion, laid the sheet on the film and set the stack's height. Then r²SCAN+rVV10 relaxed its atoms for up to about eight steps at Γ, and r²SCAN at one other k-point lined up the sheet and the film's middle by the potentials at their atoms. The insulator's edges are medians over 6 cells of the glass alone, which PET-MAD quenched and r²SCAN relaxed. They are from PBE0 with 1/ε∞ of exact exchange, in one snapshot of PET-MAD's zero-point and 300 K vibrations. The sheet is cut from the 2H crystal, as r²SCAN+rVV10 relaxes that. Its edges are the free sheet's in HSE06, each moved as spin–orbit coupling moves r²SCAN's. The code is our DFT code, but for the crystal, the spin–orbit shifts and the glass's ε∞, which are VASP's.", "check_against_measurements": {"summary": "This method failed its check, against 20 barriers for holes by photoemission on MoS₂ and WS₂ of one or more layers. A change of insulator was 1.31 eV off (root mean square), where 0.5 was allowed and predicting no change gives 1.28. The values were 1.0 eV off, and the worst, one each of TiO₂ and ZnO, 2.5 eV. Three changes of channel on silica were 0.95 eV off, against 0.57. Six conduction edges by internal photoemission were from 0.4 eV too low to 1.4 eV too high. These figures are from before hydrogen was tethered to the anions in the melt. The channel's gap, which the barrier for electrons subtracts, is unchecked, as are the density, the permittivity and the bonds.", "properties": {}}, "caveats": ["The barriers rest on the dipoles of the film's faces, which the potential and the assumed amount of hydrogen set, and the standard errors leave that out. The potential feels no long-range field, and nothing keeps a film unpolarised. So a stack's barriers are for the film's middle, between faces whose own can differ by 2 eV. An insulator that is grown on a sheet may meet it quite differently, and its screening of the sheet's gap isn't included.", "A stack has a gap if r²SCAN gives it over 0.3 eV at its one k-point. The others are averaged in, and the mean is unsound if they are the majority.", "By our own rule, a cell is partly crystallised if its cations' strongest Bragg peak is over half a perfect crystal's. Glassy ones have 0.15 to 0.4 of it, and some lie between.", "The hybrid's gaps of these glasses can miss those of real films by about 2 eV either way. Silica's is 9.9 eV against a measured 8.9 (Afanas'ev and Stesmans, 2000).", "The quick quench leaves defects in some films, such as molecules of water, or silicon with under four anions."], "against_photoemission": "This very pair wasn't compared. In the check's SiO₂ on multilayer WSe₂, the insulator's conduction edge over the channel's valence edge is 0.41 eV below one group's measured value. This design may miss by another amount.", "this_stack": {"electron_barrier_ev": 2.679, "hole_barrier_ev": 2.308, "r2scan_gap_at_one_k_point_ev": 2.244}, "mean_of_all_stacks": {"electron_barrier_ev": 2.345, "hole_barrier_ev": 2.643, "percent_with_a_gap": 100.0}, "partly_crystallised": false, "strongest_bragg_peak_of_the_cations": 0.22, "closest_pair_across_without_hydrogen": {"atoms": "Se–O", "angstrom": 2.98}, "hydrogens_on_no_anion": 0, "oxygens_with_two_or_more_hydrogens": 0, "silicons_with_under_four_anions": 0, "quench_ps": 14.7, "structure_from_learned_potential": {"lattice_angstrom": [[11.424, 0.0, 0.0], [-5.712, 9.894, 0.0], [0.0, 0.0, 26.112]], "sites_fractional": [["W", 0.164, 0.6746, 0.0642], ["Se", 0.8312, 0.3402, 0.0005], ["Se", 0.8303, 0.34, 0.1276], ["W", 0.3299, 0.0068, 0.0641], ["Se", 0.9973, 0.6735, 0.0002], ["Se", 0.9972, 0.6741, 0.1277], ["W", 0.1634, 0.172, 0.0645], ["Se", 0.831, 0.8402, 0.9997], ["Se", 0.8312, 0.8401, 0.1271], ["W", 0.3319, 0.5086, 0.065], ["Se", 0.9986, 0.1742, 0.0002], ["Se", 0.997, 0.1738, 0.1272], ["W", 0.4977, 0.8409, 0.0641], ["Se", 0.1646, 0.5078, 0.0015], ["Se", 0.1636, 0.5076, 0.1282], ["W", 0.4982, 0.3402, 0.0647], ["Se", 0.1639, 0.0072, 0.0001], ["Se", 0.1634, 0.0057, 0.1279], ["W", 0.6645, 0.6746, 0.0639], ["Se", 0.3302, 0.3395, 0.0025], ["Se", 0.3307, 0.34, 0.1282], ["W", 0.8308, 0.0063, 0.0636], ["Se", 0.4973, 0.6743, 0.0007], ["Se", 0.499, 0.6754, 0.1281], ["W", 0.6641, 0.1732, 0.0638], ["Se", 0.3306, 0.8404, 0.0007], ["Se", 0.3309, 0.8407, 0.1278], ["W", 0.8312, 0.5071, 0.0641], ["Se", 0.4974, 0.1736, 0.0007], ["Se", 0.4976, 0.1729, 0.128], ["W", 0.9976, 0.8405, 0.0636], ["Se", 0.6638, 0.5072, 0.001], ["Se", 0.6649, 0.508, 0.1279], ["W", 0.9973, 0.3406, 0.0641], ["Se", 0.6643, 0.0066, 0.0001], ["Se", 0.665, 0.0072, 0.1274], ["O", 0.9435, 0.5335, 0.4905], ["O", 0.5182, 0.1457, 0.5562], ["O", 0.0835, 0.8693, 0.8039], ["O", 0.2395, 0.6612, 0.5832], ["La", 0.1759, 0.8034, 0.5535], ["O", 0.5892, 0.4547, 0.806], ["O", 0.2405, 0.7759, 0.7875], ["O", 0.4221, 0.8554, 0.4136], ["La", 0.481, 0.3375, 0.3905], ["La", 0.6242, 0.9921, 0.6856], ["Si", 0.1496, 0.7916, 0.8328], ["O", 0.0459, 0.5712, 0.7096], ["La", 0.1221, 0.5135, 0.7914], ["Si", 0.6002, 0.0597, 0.5509], ["O", 0.3253, 0.7875, 0.6878], ["O", 0.4461, 0.6261, 0.3177], ["O", 0.6221, 0.8416, 0.3729], ["O", 0.8449, 0.122, 0.7275], ["O", 0.9759, 0.8488, 0.5185], ["O", 0.0978, 0.3005, 0.8042], ["O", 0.836, 0.7854, 0.433], ["O", 0.9814, 0.6088, 0.5875], ["O", 0.3065, 0.6025, 0.8461], ["O", 0.6862, 0.9357, 0.8323], ["O", 0.0979, 0.9864, 0.4322], ["Si", 0.3251, 0.4888, 0.3439], ["Si", 0.3934, 0.6955, 0.6981], ["O", 0.1735, 0.4602, 0.329], ["O", 0.4946, 0.7522, 0.7472], ["Si", 0.7928, 0.8787, 0.8275], ["O", 0.2729, 0.6391, 0.4721], ["La", 0.6438, 0.9022, 0.4583], ["Si", 0.4607, 0.117, 0.7634], ["O", 0.69, 0.0659, 0.5999], ["O", 0.2639, 0.8719, 0.8783], ["O", 0.471, 0.4954, 0.8998], ["La", 0.7594, 0.6376, 0.5292], ["O", 0.1705, 0.6447, 0.3858], ["La", 0.0902, 0.4865, 0.6339], ["O", 0.9019, 0.0195, 0.471], ["Si", 0.2444, 0.9941, 0.4393], ["Si", 0.2495, 0.486, 0.4569], ["O", 0.7157, 0.1262, 0.506], ["O", 0.3288, 0.4578, 0.5036], ["La", 0.1577, 0.1158, 0.8049], ["Si", 0.78, 0.6502, 0.3971], ["La", 0.2596, 0.3171, 0.6823], ["O", 0.652, 0.626, 0.3608], ["La", 0.4446, 0.6767, 0.5665], ["O", 0.3481, 0.514, 0.4068], ["O", 0.3251, 0.0432, 0.7233], ["O", 0.0345, 0.6428, 0.8487], ["O", 0.9056, 0.0462, 0.3218], ["O", 0.0355, 0.5892, 0.302], ["La", 0.9184, 0.1445, 0.5611], ["O", 0.0175, 0.2328, 0.6487], ["O", 0.8145, 0.3931, 0.6702], ["O", 0.3482, 0.311, 0.7623], ["La", 0.779, 0.3349, 0.4455], ["O", 0.4034, 0.1273, 0.8181], ["O", 0.5402, 0.2596, 0.4651], ["O", 0.7344, 0.4282, 0.8859], ["Si", 0.0747, 0.5187, 0.3483], ["O", 0.7842, 0.8034, 0.7725], ["O", 0.5434, 0.0376, 0.7654], ["Si", 0.9062, 0.4787, 0.5483], ["O", 0.3469, 0.0813, 0.3949], ["O", 0.671, 0.0185, 0.2862], ["O", 0.7698, 0.7647, 0.8693], ["Si", 0.6043, 0.7272, 0.3339], ["O", 0.8714, 0.4047, 0.7734], ["Si", 0.9584, 0.9144, 0.4663], ["O", 0.1022, 0.3631, 0.4482], ["O", 0.6846, 0.5974, 0.6106], ["O", 0.9129, 0.7132, 0.2615], ["O", 0.4139, 0.3034, 0.5414], ["O", 0.7413, 0.1218, 0.4038], ["O", 0.1395, 0.8467, 0.3201], ["O", 0.0724, 0.0983, 0.7145], ["Si", 0.9963, 0.7066, 0.3104], ["O", 0.8463, 0.6072, 0.7284], ["La", 0.2298, 0.4076, 0.8915], ["O", 0.2765, 0.5362, 0.7008], ["O", 0.9511, 0.3672, 0.5628], ["O", 0.7122, 0.5166, 0.4323], ["Si", 0.2922, 0.3416, 0.5492], ["O", 0.263, 0.2331, 0.8793], ["La", 0.4895, 0.3046, 0.8805], ["O", 0.6357, 0.2814, 0.3564], ["Si", 0.8782, 0.483, 0.7207], ["O", 0.9947, 0.3748, 0.8749], ["O", 0.7426, 0.4146, 0.5519], ["O", 0.4913, 0.9049, 0.5344], ["La", 0.8583, 0.1842, 0.814], ["O", 0.8389, 0.9636, 0.6559], ["O", 0.5086, 0.095, 0.6554], ["O", 0.9026, 0.6665, 0.3618], ["O", 0.9412, 0.3941, 0.3725], ["La", 0.6167, 0.3622, 0.6318], ["O", 0.5114, 0.7344, 0.6531], ["Si", 0.51, 0.3853, 0.7542], ["La", 0.5535, 0.0265, 0.3515], ["O", 0.6261, 0.7339, 0.5127], ["Si", 0.3584, 0.0707, 0.6592], ["O", 0.367, 0.2115, 0.6445], ["O", 0.3397, 0.3587, 0.3342], ["O", 0.1436, 0.2169, 0.5467], ["O", 0.8474, 0.9986, 0.2233], ["O", 0.705, 0.8025, 0.2856], ["Si", 0.9435, 0.0989, 0.6882], ["La", 0.1387, 0.8086, 0.7126], ["O", 0.3213, 0.4339, 0.6], ["La", 0.7081, 0.7115, 0.6904], ["O", 0.2322, 0.9398, 0.6322], ["Si", 0.4458, 0.1935, 0.5139], ["O", 0.9334, 0.0242, 0.832], ["O", 0.5515, 0.2694, 0.7384], ["La", 0.8177, 0.6202, 0.8247], ["O", 0.2061, 0.8346, 0.4521], ["La", 0.4565, 0.8246, 0.8246], ["La", 0.964, 0.1869, 0.3883], ["Si", 0.7831, 0.9722, 0.2812], ["O", 0.543, 0.4757, 0.7026], ["Si", 0.272, 0.745, 0.4286], ["O", 0.3029, 0.0594, 0.497], ["H", 0.9377, 0.074, 0.2211], ["H", 0.1356, 0.9285, 0.3234], ["H", 0.8473, 0.7425, 0.2663], ["H", 0.7176, 0.3312, 0.3365], ["H", 0.2373, 0.8447, 0.9134], ["H", 0.7819, 0.4397, 0.9176], ["H", 0.9556, 0.4234, 0.8908], ["H", 0.5473, 0.5842, 0.8935]]}, "structure_after_r2scan": {"lattice_angstrom": [[11.424, 0.0, 0.0], [-5.712, 9.894, 0.0], [0.0, 0.0, 26.112]], "sites_fractional": [["W", 0.1641, 0.678, 0.0672], ["Se", 0.8318, 0.344, 0.0032], ["Se", 0.8317, 0.3441, 0.131], ["W", 0.3304, 0.0111, 0.0671], ["Se", 0.9977, 0.6775, 0.0026], ["Se", 0.9977, 0.6776, 0.1312], ["W", 0.1639, 0.1764, 0.0673], ["Se", 0.8313, 0.844, 0.0023], ["Se", 0.8307, 0.843, 0.1305], ["W", 0.3324, 0.5123, 0.0674], ["Se", 0.9987, 0.1775, 0.0026], ["Se", 0.9977, 0.1778, 0.1306], ["W", 0.499, 0.8449, 0.0674], ["Se", 0.165, 0.5119, 0.0035], ["Se", 0.1646, 0.5113, 0.1311], ["W", 0.4993, 0.3453, 0.0672], ["Se", 0.1641, 0.0107, 0.0027], ["Se", 0.1634, 0.0097, 0.1313], ["W", 0.6647, 0.6776, 0.0666], ["Se", 0.3304, 0.3433, 0.0045], ["Se", 0.3316, 0.3444, 0.1312], ["W", 0.8315, 0.0103, 0.0668], ["Se", 0.4982, 0.6789, 0.003], ["Se", 0.4992, 0.6783, 0.1314], ["W", 0.6653, 0.177, 0.067], ["Se", 0.3317, 0.8446, 0.0037], ["Se", 0.3313, 0.8447, 0.1311], ["W", 0.8315, 0.5111, 0.0671], ["Se", 0.4982, 0.1775, 0.0032], ["Se", 0.4985, 0.1776, 0.1309], ["W", 0.9974, 0.8436, 0.0667], ["Se", 0.6653, 0.5117, 0.003], ["Se", 0.6654, 0.5118, 0.1312], ["W", 0.9984, 0.3442, 0.0669], ["Se", 0.665, 0.0104, 0.0028], ["Se", 0.6663, 0.0112, 0.1313], ["O", 0.9413, 0.5247, 0.4875], ["O", 0.5162, 0.1435, 0.555], ["O", 0.0846, 0.8668, 0.8026], ["O", 0.2456, 0.6653, 0.5832], ["La", 0.1828, 0.8073, 0.5528], ["O", 0.5879, 0.4587, 0.8066], ["O", 0.242, 0.7732, 0.7872], ["O", 0.4227, 0.8569, 0.41], ["La", 0.4768, 0.3329, 0.3882], ["La", 0.623, 0.9929, 0.685], ["Si", 0.151, 0.7899, 0.8322], ["O", 0.048, 0.5724, 0.7078], ["La", 0.124, 0.5135, 0.7901], ["Si", 0.5977, 0.057, 0.5489], ["O", 0.3317, 0.7922, 0.6884], ["O", 0.4471, 0.6262, 0.3143], ["O", 0.6231, 0.8426, 0.3696], ["O", 0.8444, 0.1199, 0.7272], ["O", 0.9748, 0.8464, 0.5169], ["O", 0.1011, 0.3015, 0.8037], ["O", 0.8349, 0.784, 0.4312], ["O", 0.9855, 0.6098, 0.5838], ["O", 0.3064, 0.5999, 0.8465], ["O", 0.6885, 0.9353, 0.8358], ["O", 0.0963, 0.9851, 0.4308], ["Si", 0.3263, 0.4911, 0.3423], ["Si", 0.3959, 0.6966, 0.6983], ["O", 0.1761, 0.4656, 0.3273], ["O", 0.4976, 0.7503, 0.7474], ["Si", 0.7965, 0.8798, 0.8293], ["O", 0.2734, 0.6402, 0.4694], ["La", 0.6429, 0.9015, 0.4567], ["Si", 0.4631, 0.1182, 0.7642], ["O", 0.6852, 0.0588, 0.598], ["O", 0.2631, 0.8715, 0.8784], ["O", 0.4693, 0.4952, 0.9056], ["La", 0.7593, 0.6369, 0.5286], ["O", 0.1701, 0.6513, 0.3826], ["La", 0.0926, 0.4876, 0.632], ["O", 0.9002, 0.0176, 0.4704], ["Si", 0.2434, 0.9945, 0.4385], ["Si", 0.254, 0.4886, 0.4552], ["O", 0.7143, 0.1248, 0.5044], ["O", 0.3313, 0.4602, 0.5026], ["La", 0.1598, 0.1142, 0.8048], ["Si", 0.7757, 0.6464, 0.3966], ["La", 0.2603, 0.318, 0.6829], ["O", 0.6497, 0.6245, 0.3596], ["La", 0.4493, 0.6775, 0.5668], ["O", 0.3533, 0.5191, 0.4049], ["O", 0.3285, 0.045, 0.7236], ["O", 0.0361, 0.6415, 0.8491], ["O", 0.9113, 0.0337, 0.3242], ["O", 0.0302, 0.5847, 0.2996], ["La", 0.9172, 0.141, 0.5616], ["O", 0.0178, 0.233, 0.6486], ["O", 0.815, 0.3952, 0.6694], ["O", 0.349, 0.3103, 0.7623], ["La", 0.7748, 0.3325, 0.4445], ["O", 0.4046, 0.1272, 0.8189], ["O", 0.5368, 0.2589, 0.4644], ["O", 0.7335, 0.4283, 0.8872], ["Si", 0.0743, 0.5205, 0.3469], ["O", 0.7833, 0.803, 0.7743], ["O", 0.5467, 0.0393, 0.7663], ["Si", 0.907, 0.4767, 0.5462], ["O", 0.345, 0.0813, 0.3939], ["O", 0.6859, 0.0215, 0.2832], ["O", 0.7814, 0.769, 0.8714], ["Si", 0.6047, 0.7258, 0.3316], ["O", 0.8744, 0.4064, 0.7727], ["Si", 0.9567, 0.9123, 0.4649], ["O", 0.1089, 0.3631, 0.4451], ["O", 0.6832, 0.5992, 0.6099], ["O", 0.867, 0.6623, 0.2602], ["O", 0.4128, 0.3037, 0.5414], ["O", 0.7428, 0.12, 0.4019], ["O", 0.1024, 0.842, 0.3071], ["O", 0.0737, 0.0988, 0.7147], ["Si", 0.9731, 0.6886, 0.3062], ["O", 0.8492, 0.6096, 0.7282], ["La", 0.2264, 0.4048, 0.8915], ["O", 0.2773, 0.5375, 0.7008], ["O", 0.9509, 0.3649, 0.5619], ["O", 0.7061, 0.5143, 0.4325], ["Si", 0.2907, 0.3424, 0.5482], ["O", 0.2634, 0.2329, 0.88], ["La", 0.4903, 0.3078, 0.8799], ["O", 0.6347, 0.279, 0.3542], ["Si", 0.881, 0.485, 0.7199], ["O", 0.9945, 0.3756, 0.875], ["O", 0.7436, 0.415, 0.5509], ["O", 0.4881, 0.9029, 0.5315], ["La", 0.8602, 0.1837, 0.8137], ["O", 0.8417, 0.9631, 0.6554], ["O", 0.5116, 0.0997, 0.655], ["O", 0.8958, 0.656, 0.3614], ["O", 0.9435, 0.3943, 0.3719], ["La", 0.6177, 0.3642, 0.6315], ["O", 0.5137, 0.7353, 0.6532], ["Si", 0.5111, 0.3862, 0.7546], ["La", 0.5612, 0.0269, 0.3476], ["O", 0.6289, 0.737, 0.5115], ["Si", 0.3604, 0.0731, 0.6594], ["O", 0.367, 0.213, 0.6445], ["O", 0.337, 0.3588, 0.3329], ["O", 0.1425, 0.2169, 0.5444], ["O", 0.8716, 0.0047, 0.2254], ["O", 0.7071, 0.7991, 0.2833], ["Si", 0.9447, 0.0984, 0.688], ["La", 0.1413, 0.8099, 0.7124], ["O", 0.3164, 0.4338, 0.5992], ["La", 0.7074, 0.7118, 0.6916], ["O", 0.2351, 0.9409, 0.6325], ["Si", 0.4436, 0.1935, 0.5135], ["O", 0.9364, 0.0267, 0.8324], ["O", 0.5548, 0.2714, 0.7399], ["La", 0.8201, 0.6212, 0.8247], ["O", 0.2086, 0.8364, 0.4513], ["La", 0.4585, 0.8223, 0.8247], ["La", 0.9665, 0.1873, 0.3876], ["Si", 0.7938, 0.9695, 0.2813], ["O", 0.5445, 0.4759, 0.7027], ["Si", 0.273, 0.747, 0.4263], ["O", 0.3, 0.0604, 0.4963], ["H", 0.968, 0.054, 0.2304], ["H", 0.0839, 0.9127, 0.3168], ["H", 0.8147, 0.708, 0.2628], ["H", 0.7149, 0.3323, 0.3338], ["H", 0.2336, 0.8363, 0.9124], ["H", 0.7903, 0.4431, 0.9167], ["H", 0.9606, 0.433, 0.887], ["H", 0.5427, 0.5838, 0.8965]]}, "definitions": "The barrier for holes is the channel's valence edge less the insulator's, and that for electrons is the insulator's conduction edge less the channel's. By our own rule, the glass's valence edge passes over one filled level for every 20 anions, which in oxides usually puts it 0.2 to 0.7 eV under the highest, and with nitrogen can put it further. Its conduction edge passes over up to as many empty levels that are spread over fewer than ten atoms.", "run_times": ["r²SCAN and HSE06 on the channel in our DFT code, 2 runs (3 to 12 atoms): 24 to 45 s each on 16 vCPUs (AMD EPYC, Intel Xeon).", "melt, quench and vibrations of the glass with PET-MAD, 6 runs (99 atoms): 2,179 to 2,580 s each on 4 vCPUs (AMD EPYC).", "r²SCAN relaxation of the glass in our DFT code, 6 runs (99 atoms): 121 to 336 s each on 16 vCPUs (AMD EPYC, Intel Xeon).", "levels of the glass in our DFT code, once with HSE06 and twice with dielectric-dependent PBE0, 6 runs (99 atoms): 197 to 767 s each on 16 vCPUs (AMD EPYC, Intel Xeon).", "melt and quench of the film with PET-MAD, 16 runs (133 atoms): 1,903 to 3,085 s each on 4 vCPUs (AMD EPYC).", "relaxation of the sheet on the film with PET-MAD and D3, 16 runs (169 atoms): 377 to 664 s each on 4 vCPUs (AMD EPYC).", "r²SCAN+rVV10 relaxation of the stack in our DFT code, 16 runs (169 atoms): 89 to 166 s each on 16 vCPUs (AMD EPYC, Intel Xeon)."]}